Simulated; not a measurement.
{"formula": "PdAuF6", "space_group": "P-1", "property": "magnetic ground state among collinear orders", "method": {"name": "r²SCAN", "program": "dft", "known_error": "On insulators without a U in our tests, it told rightly whether a magnet has a net moment or is an antiferromagnet in 124 of 135, missed measured ordered moments by 0.4 μB on average, and gave an order to 9 of 22 that really have none. Its competing phases and elements may have used any of our builds. Put on one zero, their energies agreed within 0.13 meV per atom in nine of ten, but about one magnetic run in fifty ended in another state."}, "notes": ["The moments are spins alone, and a site's is that within a sphere whose radius is about 0.4 of its atom's shortest bond.", "A label such as F1 counts that element's sites, in the structure's order.", "The values with spin–orbit coupling rest on a further run, with no atom moved and the spins started along c. All the others leave it out.", "With spin–orbit coupling a gap in r²SCAN is usually too narrow, so it needn't be nearer the real one than the gap without."], "caution": "Some of these results are doubtful; see the notes after them.", "structure": {"cell": {"a": 4.916, "b": 5.009, "c": 5.384, "alpha": 92.28, "beta": 109.15, "gamma": 116.63}, "sites": [["Pd", "1a", 0, 0, 0], ["Au", "1g", 0, 0.5, 0.5], ["F", "2i", 0.1441, 0.7547, 0.2236], ["F", "2i", 0.1897, 0.9282, 0.757], ["F", "2i", 0.4044, 0.3558, 0.2225]], "relaxed_in": "r²SCAN", "starting_structure": "a calculated one from the Open Quantum Materials Database"}, "values": {"magnetic_order": "antiferromagnetic", "kind_of_order_is_decided_in_this_method": false, "net_moment_μB_per_formula_unit": 0.0, "site_moments_μB": {"Pd": [0.11, -0.11], "Au": [0.52, -0.52], "F1": [0.08, -0.08], "F2": [0.08, -0.08]}, "with_spin_orbit": {"sizes_of_spin_moments_μB": {"Au": 0.48}}, "without_it_on_the_same_k_points": {"sizes_of_spin_moments_μB": {"Au": 0.52}}, "list_of_orders_from_another_structure_or_filling": [{"order": "parallel spins (0.7 μB on Au)", "energy_meV_per_magnetic_atom": 0}, {"order": "the ground state's order (spins opposed in 2/3 of the Au–Au pairs at 5.10 Å and 2/3 at 5.72 Å)", "energy_meV_per_magnetic_atom": 30}, {"order": "spins opposed in none of the Au–Au pairs at 5.10 Å and half at 5.72 Å (0.6 μB on Au)", "energy_meV_per_magnetic_atom": 32}, {"order": "spins opposed in 2/3 of the Au–Au pairs at 5.10 Å and 1/3 at 5.72 Å", "energy_meV_per_magnetic_atom": 60}]}, "ground_state": {"method": "r²SCAN", "program": "dft", "energy_above_hull_meV_per_atom": 53}, "notes_on_the_results": {"notes": ["The lowest orders lie so close that the rougher and the final runs rank them differently, so the kind of order isn't decided.", "By their coarse meshes of k-points, the list's energies can be several meV off.", "The runs in the list of orders had another structure, spin state or filling of the orbitals than the ground state, so their energies don't measure the coupling of its spins.", "The crystal's relaxation began in space group R-3 with 8 atoms in the primitive cell, and didn't keep that symmetry.", "Spins are opposed in all of the Au–Au pairs at 4.92 Å and in none at 5.01 Å. The spins form alternating (100) layers, 4.1 Å apart.", "This is the lowest state found from 19 collinear starts. The list's distances and energies, per Au, are from rougher runs with fewer k-points, on the structure to which parallel spins first relaxed. With the two compared states relaxed and with the full k-points, this state lies 1.8 meV per Au below parallel spins. The list leaves out further states, from +61 up.", "This order ends lower than in the list, after a relaxation that strains the crystal by up to 9.4% and shifts atoms by up to 0.27 Å.", "Parallel spins gain 127 meV per Au on leaving the crystal's symmetry, under which the electrons share a degenerate level's orbitals equally. That comes from filling some of those orbitals rather than others, together with the distortion, and mostly from the filling if the atoms hardly move. The comparison of the orders allows for it.", "Without a U, the gap in r²SCAN of a compound with moments on an open d shell can be several times too narrow."]}}